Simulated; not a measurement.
{"formula": "NH3", "space_group": "P2_13", "property": "large polarons", "method": {"name": "r²SCAN+rVV10, by Fröhlich's model and Feynman's solution of it, from the band masses, the Born charges and the vibrations at Γ, with the response to a field in r²SCAN", "program": "dft", "known_error": "In our tests on six simple semiconductors and halides, the electrons' coupling lay within 20% of the value that follows from measurements in five (listed by Devreese, arXiv:cond-mat/0004497) and was half of it in CuCl (whose measured phonon we took from memory), and holes, edges of d or f bands and compounds of Pb, Bi or Po weren't tested."}, "notes": ["Masses are in electron masses, at the polar phonons' energy from each band edge, and α is the Fröhlich coupling. The model leaves out short-range forces, which can trap a carrier whatever its α.", "The remaining notes are on the crystal's structure and ground state.", "One of its competing phases is an azide, and r²SCAN makes azides too stable beside N₂. So an azide can seem stable though the real one would release energy by giving off N₂.", "In a crystal of molecules, the gap in r²SCAN+rVV10 was typically 35 to 45% narrower than by G₀W₀ in our tests."], "caution": "Some of these results are doubtful; see the notes after them.", "values": {"electron_frohlich_coupling": 1.4, "electron_polaron_binding_meV": 108, "electron_polaron_mass_m_e": 0.66, "hole_frohlich_coupling": 4.31, "hole_polaron_binding_meV": 347, "hole_polaron_mass_m_e": 18, "mean_longitudinal_polar_phonon_meV": 75}, "structure": {"cell": {"a": 4.889}, "sites": [["N", "4a", 0.0338, 0.0338, 0.0338], ["H", "12b", 0.0218, 0.3595, 0.3664]], "relaxed_in": "r²SCAN+rVV10", "starting_structure": "a calculated one from the Materials Project"}, "ground_state": {"method": "r²SCAN+rVV10", "program": "dft", "energy_above_hull_meV_per_atom": 0, "magnetic_order": "none"}, "notes_on_the_results": {"notes": ["ε∞ is 2.29 and ε₀ is 3.40, and 1/ε∞ − 1/ε₀, as a mean over directions, is 0.143. The longitudinal polar modes that screen most lie between 63 and 140 meV.", "Electrons, at Γ: the conductivity mass is 0.51, and α uses ⟨√m⟩² = 0.50. Summed over the polar modes, α is 1.40, and with a mean phonon of 75 meV the length √(ħ/2mω) is 10.0 Å. The polaron is bound by 108 meV, and its mass is 0.66.", "Holes, at Γ: the conductivity mass is 6.1, and α uses ⟨√m⟩² = 4.8. Summed over the polar modes, α is 4.31, and with a mean phonon of 75 meV the length √(ħ/2mω) is 3.3 Å. The polaron is bound by 347 meV, and its mass is 18. So heavy a carrier, with so short a length, may really be a small polaron, which this model doesn't describe.", "Each band within 0.12 eV of an edge is calculated out to 0.4 Å⁻¹ from it, and interpolated smoothly between the calculated directions. The conductivity mass is from the carriers' mean squared speed in those bands, by Boltzmann's weights. Their kT is set to two fifths of the phonons' energy, so that a parabolic band's current would be carried at that energy.", "For the coupling and the range of masses, a band is taken as a parabola in each direction, which understates α and the polaron's mass where it flattens further out. Where it doesn't reach the phonons' energy, the parabola is fitted where it comes nearest to that, and is rough. In the coupling, a split-off band counts by its Boltzmann factor at 300 K, or is left out if it's over 0.04 eV away and flat in some direction. A polaron's mass is the conductivity mass times the factor that Feynman's whole solution gives for the ellipsoid that best fits its band."]}, "run_times": {"this_property": ["r²SCAN+rVV10 finite-difference Γ-point phonons with their ground state (16 atoms, 5×5×5 k-mesh): 41 s on 16 vCPUs (AMD EPYC).", "r²SCAN DFPT permittivity and Born charges with their ground state (16 atoms, 5×5×5 k-mesh): 9 s on 16 vCPUs (AMD EPYC).", "r²SCAN+rVV10 single point with band energies (16 atoms, 5×5×5 k-mesh, bands at 56 k-points): 4 s on 4 vCPUs (AMD EPYC).", "Together these used 14 vCPU-minutes."]}}